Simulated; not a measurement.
{"formula": "Mn2Se3S", "space_group": "P-3m1", "property": "magnetocrystalline anisotropy and orbital moments", "method": {"name": "r²SCAN with spin–orbit coupling, in the projected form, by second variation, summed by tetrahedra, without the spins' canting", "program": "dft", "known_error": "On 20 ferromagnetic metals in our tests, given their measured structures and orders, it had the measured easy direction for 16 and the anisotropy constant within a factor of two for 10, but another order can reverse its sign. r²SCAN has no unique form for spins that can tilt. On 60 random magnets with small cells, in the DFT code but with smearing, older PAW data and coarser k-meshes, the spin–orbit part in its multicollinear form, which we trust less, differed from the projected form's by a median of 21%, and had the other sign for 6."}, "notes": ["The anisotropy field is 2K/M, the magnetic hardness is √(K/μ₀M²), and the bound on the energy product is for a coercivity as large as that field.", "The anisotropy is for 0 K, and includes the dipolar energy. We haven't tested the orbital moments against measurements.", "An element's sites are numbered as they come in the structure.", "The remaining notes are on the crystal's structure and ground state.", "Without a U, r²SCAN+rVV10 can turn an insulating sulfide or selenide with moments into a metal, as r²SCAN did GaV₄S₈ in our tests, though most such metals had no gap in HSE06 either.", "r²SCAN+rVV10 can give a metal moments that are too large, or that the real one lacks, and can choose the wrong order.", "r²SCAN's large moments on Mn made several metals' volumes over 5% too large in our tests."], "structure": {"cell": {"a": 7.032, "c": 5.668}, "sites": [["Mn", "1a", 0, 0, 0], ["Mn", "3e", 0.5, 0, 0], ["Se", "6i", 0.1656, 0.8344, 0.2509], ["S", "2d", "1/3", "2/3", 0.7878]], "relaxed_in": "r²SCAN+rVV10", "starting_structure": "a calculated one from the Alexandria database"}, "values": {"anisotropy_constant_MJ_per_m3": 0.63, "anisotropy_energy_meV_per_magnetic_atom": 0.24, "easy_axis": "c", "direction_is_clear_of_the_k_point_error": true, "anisotropy_field_T": 2.7, "magnetic_hardness_parameter": 1.54, "bound_on_the_energy_product_kJ_per_m3": 67, "spin_magnetisation_T": 0.58, "orbital_moments_μB": {"spins along c": {"Mn1": 0.031, "Mn2": 0.021, "Se": 0.015, "S": 0.003}, "spins along a": {"Mn1": 0.028, "Mn2": 0.019, "Se": 0.015, "S": 0.002}}}, "ground_state": {"method": "r²SCAN+rVV10", "program": "dft", "energy_above_hull_meV_per_atom": 5, "magnetic_order": "ferromagnetic"}, "notes_on_the_results": {"notes": ["Spin–orbit coupling is added to the collinear state by second variation. In r²SCAN the spin moments within atomic spheres are Mn1 3.20, Mn2 3.21, Se −0.15, S −0.13 μB.", "The easy axis is c. Spins at right angles to it, along a, cost 0.240 meV per magnetic atom more, so K = 0.63 MJ/m³, to within about 0.05 from the k-points and how they are summed.", "In meV per magnetic atom, the energy along a less that along c is made of +0.327 from spin–orbit coupling in second variation with smearing, −0.037 from removing the smearing and −0.050 from the dipolar fields between the atoms (without a sample's shape). Half the change in each element's spin–orbit energy is Mn −0.002, Se +0.254, S +0.015. That splits what two elements cause together equally between them, and would add up to the first part if second order were exact.", "Orbital moments are means over a site's atoms, projected on orthogonalised (Löwdin) atomic orbitals, in second variation, and positive where parallel to the atom's spin.", "The dipolar part is summed over the spin density of the run without spin–orbit coupling. It leaves out each atom's field on itself, taking an atom to be all the points that lie nearest to it. With touching spheres as the atoms, it would be −0.049 meV per magnetic atom, in place of −0.050.", "In its projected form, r²SCAN sees the spin density only along the direction that is being tested, so a tilt of the spins away from that direction has no exchange field. Symmetry lets the spins cant when they lie along some of these directions. The projected form leaves out the energy of that canting, which can exceed the whole anisotropy, and reverse its sign.", "The finest k-mesh has 5,103 points. The directions' energies are summed on it by tetrahedra, which have no smearing but converge more slowly with the k-mesh. The density, the spin and orbital moments and the elements' shares have a Gaussian smearing of 0.1 eV. The PAW data and the cutoff, of 528 eV, are the defaults of the DFT code."]}, "run_times": {"this_property": ["r²SCAN single point (12 atoms, 189 k-points, spin-polarised): 17 s on 4 vCPUs (Intel Xeon).", "NumPy and SciPy, dipolar sum over the spin density: 7 s on 4 vCPUs (Intel Xeon).", "r²SCAN single point with force-theorem magnetic anisotropy, continued from the converged state, 2 runs (12 atoms, 189 k-points, spin-polarised): 3.2 min (1,512-point k-mesh for the non-self-consistent bands) and 5.2 min (5,103-point k-mesh for the non-self-consistent bands) on 4 vCPUs (Intel Xeon).", "Together these used 35 vCPU-minutes."]}}